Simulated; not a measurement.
{"formula": "Zn4TlP3", "space_group": "R-3m", "property": "orbital make-up of the electronic states", "method": {"name": "r²SCAN, with Löwdin's projections of the states", "program": "our DFT code", "known_error": "In our tests on 61 crystals, our DFT code and VASP agreed within 0.05 eV on a centre and 1 point on a share nine times in ten, but another choice of orbitals often changes a share by 10 to 60% of itself, and typically moves a centre by 0.1 eV, or by 0.3 for an early metal's d and 0.7 for a metal's p."}, "notes": ["Our DFT code projects the states on free atoms' orbitals, made orthogonal by Löwdin's method, and our own script averages over energy, so counts and shares are approximate.", "A shell's centre is the mean energy of the middle 80% of its filled states, over all its element's atoms, and its marks are the means around their 10% and 90% points. Its count includes its share of the bonds, so a formally empty shell has one too.", "In our tests against measurement (in arXiv:1505.05245 and arXiv:2007.11150), r²SCAN put the d states of Zn and Cd 1.6 to 3.2 eV too high.", "Energies are from the Fermi level, and states are counted down to −17 eV. A shell may have gaps between its marks, so its centre is a mean and needn't be a level. Weight in a distant band can pull a mark far out, and the centre too.", "Densities of states are of both spins, and are converged to about 5%, except beside narrow peaks and in dips. Those at the Fermi level are averaged over about 0.1 eV, so beside a steep edge they take in its tail.", "The rest of the states lies in shells that aren't named, such as most elements' outer s, or in no orbital, as between the atoms. Most metals' empty p shells aren't projected on, so their neighbours' counts and shares take in part of that weight.", "These states are calculated without spin–orbit coupling, which would split Tl 6p."], "values": {"filled_shells": {"Zn 3d": {"electrons_per_atom": 10.0, "centre_eV": -7.5, "lower_mark_eV": -7.9, "upper_mark_eV": -6.9}, "Tl 6s": {"electrons_per_atom": 1.9, "centre_eV": -5.42, "lower_mark_eV": -7.7, "upper_mark_eV": -2.0}, "Tl 6p": {"electrons_per_atom": 1.1, "centre_eV": null, "lower_mark_eV": null, "upper_mark_eV": -1.7}, "P 3p": {"electrons_per_atom": 4.6, "centre_eV": -3.12, "lower_mark_eV": -6.9, "upper_mark_eV": -1.0}}, "states_at_the_fermi_level_per_eV_per_atom": 0.066, "mean_states_per_eV_per_atom_in_ranges_from_the_fermi_level": {"−1.5 to 0 eV": 0.29, "−0.3 to 0 eV": 0.097, "0 to 0.3 eV": 0.055, "0 to 1.5 eV": 0.15}, "shares_at_the_fermi_level_percent": {"P 3p": 49, "Tl 6p": 18, "Tl 6s": 6, "Zn 3d": 3, "the rest": 25}, "states_at_the_fermi_level_per_eV_per_atom_of_its_element": {"Zn 3d": 0.004, "Tl 6s": 0.03, "Tl 6p": 0.097, "P 3p": 0.085}}, "structure": {"cell": {"a": 4.002, "c": 34.676}, "sites": [["Zn", "6c", 0, 0, 0.1961], ["Zn", "6c", 0, 0, 0.4124], ["Tl", "3a", 0, 0, 0], ["P", "3b", 0, 0, 0.5], ["P", "6c", 0, 0, 0.2643]], "relaxed_in": "r²SCAN", "starting_structure": "a calculated one, made by putting other elements into a structure from the Materials Project or the Crystallography Open Database and relaxing it with the learned potential PET-OMat"}, "ground_state": {"method": "r²SCAN", "program": "our DFT code", "energy_above_hull_meV_per_atom": 37, "magnetic_order": "none"}, "notes_on_the_results": {"notes": ["Part of Tl 6p lies far down, among the s bands, which pull its lower mark down to −11.4 eV, and can pull its centre too, which comes out at −5.23 eV, so neither is given as a value.", "Within 1.5 eV of the Fermi level the density of states, per eV and atom and averaged over about 0.1 eV, is highest (0.51) at the lower end of that range. Within 1.5 eV of the Fermi level it is lowest (0.053) at +0.15 eV."]}, "run_times": {"this_property": ["Our DFT code, r²SCAN single point with density of states (8 atoms, 10×10×10 k-mesh, 19×19×19 k-mesh for the density of states): 52 s on 16 vCPUs (Intel Xeon)."]}}